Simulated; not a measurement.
{"formula": "Sr3Ga2P4", "space_group": "C2/c", "property": "Seebeck coefficient against doping and temperature", "of": {"carriers": "electrons"}, "method": {"name": "Boltzmann equation at a constant relaxation time, on HSE06's bands with spin–orbit coupling, as our own script fitted them to its levels and r²SCAN's", "program": "The DFT code and BoltzTraP2 26.3.1"}, "notes": ["BoltzTraP2 interpolated the bands from 352 k-points that symmetry leaves distinct, and misses further points near the edges by about 2 meV.", "Each mass is that of one parabolic band with as many electrons and the same conductivity or Seebeck coefficient.", "The values without an axis are for grains of all orientations side by side. In so low a symmetry the axes are the conductivity's principal ones, which are found anew at each doping and temperature.", "While one sign of carrier conducts, the coefficient depends on how the relaxation time changes with energy, and not on its length. The second set of values has scattering in proportion to the density of states, which in doped crystals missed measurements by more, nearly always falling short, and sometimes had the wrong sign.", "Doping only moves the Fermi level in the static crystal's bands, which is crude at 10²¹ per cm³. Phonon drag and polarons are left out, and whether the crystal can be so doped or so heated isn't calculated.", "The remaining notes are on the crystal's structure and ground state.", "The gap in r²SCAN is typically 20 to 30% too narrow, by our tests."], "caution": "Some of these results are doubtful; see the notes after them.", "structure": {"cell": {"a": 13.201, "b": 10.219, "c": 6.661, "beta": 90.41}, "sites": [["Sr", "4e", 0, 0.1003, 0.25], ["Sr", "8f", 0.1235, 0.3712, 0.5393], ["Ga", "8f", 0.2037, 0.1205, 0.9174], ["P", "8f", 0.1194, 0.3231, 0.0224], ["P", "8f", 0.1581, 0.0817, 0.5757]], "relaxed_in": "r²SCAN", "starting_structure": "a calculated one from the Materials Project"}, "values": {"net_doping_per_cm3": [1e+18, 1e+19, 1e+20, 1e+21], "seebeck_coefficient_microvolt_per_K": {"300 K": [-464, -273, -136, -75], "600 K": [-631, -435, -256, -117], "900 K": [-712, -515, -322, -150]}, "seebeck_coefficient_with_scattering_by_density_of_states_microvolt_per_K": {"300 K": [-387, -195, -31, 1], "600 K": [-505, -308, -123, -16], "900 K": [-588, -390, -198, -56]}, "seebeck_coefficient_by_axis_microvolt_per_K": {"best conducting": {"300 K": [-460, -268, -124, -58], "600 K": [-611, -415, -236, -104], "900 K": [-695, -497, -305, -140]}, "second": {"300 K": [-472, -281, -141, -91], "600 K": [-650, -455, -278, -129], "900 K": [-730, -532, -338, -156]}, "third": {"300 K": [-465, -276, -155, -79], "600 K": [-646, -450, -268, -121], "900 K": [-721, -523, -330, -157]}}, "conductivity_over_relaxation_time_1e18_per_ohm_m_s": {"300 K": [0.059, 0.57, 4.7, 27], "600 K": [0.037, 0.36, 3.3, 23], "900 K": [0.026, 0.26, 2.5, 19]}, "conductivity_over_relaxation_time_by_axis_1e18_per_ohm_m_s": {"best conducting": {"300 K": [0.092, 0.89, 7.1, 32], "600 K": [0.052, 0.51, 4.5, 26], "900 K": [0.033, 0.33, 3.1, 22]}, "second": {"300 K": [0.045, 0.44, 3.8, 28], "600 K": [0.031, 0.31, 2.9, 23], "900 K": [0.024, 0.24, 2.3, 20]}, "third": {"300 K": [0.04, 0.39, 3.2, 22], "600 K": [0.028, 0.27, 2.5, 18], "900 K": [0.02, 0.2, 2.0, 16]}}, "undoped_seebeck_coefficient_microvolt_per_K": {"900 K": 280}, "undoped_seebeck_coefficient_with_scattering_by_density_of_states_microvolt_per_K": {"900 K": 751}, "undoped_seebeck_coefficient_by_axis_microvolt_per_K": {"best conducting": {"900 K": 618}, "second": {"900 K": -136}, "third": {"900 K": 43}}, "undoped_conductivity_over_relaxation_time_1e18_per_ohm_m_s": {"900 K": 9.7e-05}, "undoped_conductivity_over_relaxation_time_by_axis_1e18_per_ohm_m_s": {"best conducting": {"900 K": 0.00015}, "second": {"900 K": 8.3e-05}, "third": {"900 K": 6.3e-05}}, "undoped_carriers_of_each_sign_per_cm3": {"900 K": 1300000000000000.0}, "fermi_level_above_the_conduction_band_bottom_eV": {"300 K": [-0.07, -0.01, 0.08, 0.2], "600 K": [-0.23, -0.11, 0.02, 0.17], "900 K": [-0.43, -0.25, -0.07, 0.14]}, "conductivity_mass_in_electron_masses": {"300 K": [0.48, 0.49, 0.6, 1.0], "600 K": [0.77, 0.78, 0.85, 1.2], "900 K": [1.1, 1.1, 1.1, 1.5]}, "seebeck_mass_in_electron_masses": {"300 K": [0.8, 0.82, 1.1, 2.6], "600 K": [1.4, 1.5, 1.7, 2.2], "900 K": [1.8, 1.8, 1.9, 2.0]}, "highest_power_factor_over_relaxation_time_1e10_W_per_m_K2_s": {"300 K": 17, "600 K": 33, "900 K": 44}, "doping_at_that_power_factor_per_cm3": {"300 K": 6e+20, "600 K": 6e+20, "900 K": 7e+20}, "seebeck_coefficient_at_that_power_factor_microvolt_per_K": {"300 K": -94, "600 K": -147, "900 K": -172}, "with_a_coefficient_of_at_least_100_microvolt_per_K": {"highest_power_factor_over_relaxation_time_1e10_W_per_m_K2_s": {"300 K": 17}, "doping_at_that_power_factor_per_cm3": {"300 K": 5e+20}, "seebeck_coefficient_at_that_power_factor_microvolt_per_K": {"300 K": -100}}, "gap_of_these_bands_eV": 1.77}, "ground_state": {"method": "r²SCAN", "program": "dft", "energy_above_hull_meV_per_atom": 0, "magnetic_order": "none"}, "notes_on_the_results": {"notes": ["The bands are r²SCAN's, corrected by a fit to HSE06's own levels at 35 k-points. Near the edges the fit misses a point that is left out of it by about 6 meV, on average.", "The bands have a gap of 1.77 eV, against a gap of 1.43 eV in r²SCAN with spin–orbit coupling.", "Within 0.3 eV of their bottom, the conduction bands have minima at a point near k = (0.38, 0, 0.02) (2 valleys), at a point near k = (0.54, 0, 0.4) (2 valleys, 0.12 eV higher), at a point near k = (0.08, 0.5, −0.32) (4 valleys, 0.16 eV higher) and at a point near k = (0.42, 0, −0.42) (2 valleys, 0.27 eV higher). Here k is in the reciprocal axes of the conventional cell. Valleys with a barrier of under 15 meV between them count as one.", "The undoped values hang on the gap, and the coefficient above all on the assumption that electrons and holes have the same relaxation time. At 900 K they hold only for a perfect crystal, since a real one's defects can outnumber so few carriers. At 900 K the coefficient can be tens of μV/K off, since the sums count no state over 18 kT from the Fermi level. At 300 and 600 K the gap is too wide for the sums to give them.", "The highest power factor is sought among the dopings of 10¹⁷ to 10²¹ per cm³ that give the coefficient the carriers' own sign, and leave the Fermi level within 0.5 eV of the gap. At 300 K its coefficient is under 100 μV/K in size, so the carriers' own conduction of heat would leave a poor thermoelectric.", "The remaining notes are on the crystal's structure and ground state.", "Learned potentials relaxed some other structures of this formula and put them higher, and DFT didn't calculate them, so one may still be lower."], "on_the_method": {"known_error": "In our only tests with gaps over 1 eV in r²SCAN, on three oxides and TiCoSb, whose gaps reach 2.2 eV, it fell short of all 14 measured coefficients, typically by a third."}}, "run_times": {"this_property": ["r²SCAN+SOC single point with band energies, 7 runs (18 atoms, 24 k-points): from 14 s (bands at 5 k-points) to 97 s (bands at 87 k-points) on 16 vCPUs (AMD EPYC), summing to 7.4 min.", "Gaussian-process model of a hybrid's correction to the bands, 3 runs: 2 to 4 s each on 4 vCPUs (AMD EPYC), summing to 9 s.", "HSE06+SOC single point with band energies, 2 runs (18 atoms, 8 k-points, light settings): 2.2 min (bands at 12 k-points) and 4.0 min (bands at 18 k-points) on 32 vCPUs (AMD EPYC).", "BoltzTraP2, band interpolation and Boltzmann transport (18 atoms, 13 bands, 352 irreducible k-points): 6 s on 4 vCPUs (AMD EPYC).", "BoltzTraP2, band interpolation and search for valleys (18 atoms, 13 bands, 352 irreducible k-points): 4 s on 4 vCPUs (AMD EPYC).", "Together these used 5.3 vCPU-hours."]}}